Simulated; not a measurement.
{"material": "amorphous As₃₇Sb₂₂Te₄₁", "family": "infrared chalcogenide glasses", "design": {"base": "Te", "second": "Sb", "second_percent": 22, "third": "As", "third_percent": 37, "fourth": null, "fourth_percent": 0}, "nominal_atomic_percent": {"As": 37.0, "Sb": 22.0, "Te": 41.0}, "method": "One cell of this glass, which learned potentials quenched from the melt and DFT then relaxed. One cell's values scatter about the glass's. The melts were cooled under a load, which was chosen to bring six trial glasses near their measured densities. So fast a quench leaves more disorder than a real glass has, and the composition may really crystallise or unmix. VASP then calculated the cells in r²SCAN+rVV10 at one k-point, without spin. A cell counts as relaxed if no force is over 0.15 eV/Å. A learned potential proposes how the ions follow a strain or a field, and directions in which it slides are pinned. That can leave one cell's modulus a fifth too high. The moduli are Voigt's averages, an upper bound. Neighbours are counted within 0.4 Å of the sum of their covalent radii but not across four-membered rings, and their means are over the atoms. The mean bond length averages each kind of bond's median. The formation energy is from the elements' crystals and molecules, whose runs had their own cutoff and k-meshes, with no correction. The electrons' responses are plain r²SCAN's. The spectrum is of independent electrons on a finer mesh, with the empty bands raised by HSE06's shift. Tauc's line is fitted where α is 100,000 to 400,000 per cm. The index is at 1550 nm, from that spectrum alone. The index leaves out the defects' absorption, below the Tauc gap or under 0.25 eV in r²SCAN. A nearly gapless cell's index can be a fifth from the others'.", "check_against_measurements": {"summary": "Against measurements on chalcogenide films and glasses, this method's mean error, and its root-mean-square error in a change, were: density 3% low and 4% (32 cases, and 1 with no value); Young's modulus 14% low and 20% (32 cases); index 7% high and 11% (18 cases); dielectric constant κ 4% high and 24% (8 cases, and 2 with no value); Tauc gap 22% low and 29% (27 cases). Over amorphous materials of all sorts, they were 1% high and 2% for 50 bond lengths, and 1% high and 13% for 53 coordination numbers. Between like materials the Tauc gap did no better than predicting no change. There were too few cases to judge dielectric constant κ. No formation energy or thermal conductivity was compared.", "properties": {"density": {"bar": "met", "least_change_taken_as_resolved": "10%"}, "Young's modulus": {"bar": "missed, with an error in a change of 20%, against a bar of 13% and 44% for predicting no change", "least_change_taken_as_resolved": "22%"}, "refractive index": {"bar": "missed, with an error in a change of 11%, against a bar of 3.5% and 22% for predicting no change", "least_change_taken_as_resolved": "13%"}, "mean bond length": {"bar": "missed, with an error in a change of 2.7% among films, against a bar of 2% and 22% for predicting no change", "least_change_taken_as_resolved": "4%"}, "mean coordination number": {"bar": "missed, with an error in a change of 13% (15% among films), against a bar of 10% and 69% for predicting no change", "least_change_taken_as_resolved": "17%"}}, "failed": {"Tauc gap, between like materials": "an error in a change of 29%, against a bar of 9% and 24% for predicting no change"}}, "atoms_in_the_cell": {"As": 36, "Sb": 22, "Te": 40}, "density_g_per_cm3": 5.581, "youngs_modulus_gpa": 23.003, "mean_coordination": 2.714, "mean_bond_length_angstrom": 2.721, "formation_energy_ev_per_atom": 0.065, "refractive_index": 4.851, "tauc_gap_ev": 0.596, "bulk_modulus_gpa": 17.415, "shear_modulus_gpa": 8.987, "hse06_gap_between_levels_at_gamma_ev": 0.678, "failures": ["It gave no response to a field. Its Born charges missed their sum rule by over 0.1 e an atom, as a stalled run's can, and it is left out."], "structure_from_the_learned_potential": {"cubic_cell_side_angstrom": 14.517, "positions_angstrom": {"As": [[10.61, 10.429, 0.002], [12.495, 6.366, 0.03], [5.236, 11.588, 0.583], [2.287, 2.937, 2.693], [8.447, 11.515, 14.048], [9.996, 13.941, 8.031], [2.636, 0.663, 5.34], [7.967, 14.202, 2.016], [10.468, 7.591, 7.403], [8.207, 8.307, 7.971], [10.944, 11.986, 1.865], [5.484, 6.79, 6.0], [3.901, 8.68, 6.436], [4.843, 0.112, 3.026], [5.776, 14.014, 0.832], [2.582, 8.148, 4.374], [14.144, 7.008, 12.841], [4.225, 9.073, 2.776], [3.839, 6.002, 4.282], [3.478, 11.379, 2.335], [9.665, 13.548, 0.334], [13.426, 12.371, 1.478], [0.095, 6.169, 9.486], [7.344, 10.971, 1.726], [7.387, 8.521, 1.397], [11.113, 6.019, 10.868], [13.397, 5.161, 11.364], [13.078, 8.04, 9.183], [3.267, 12.834, 5.954], [2.291, 7.365, 7.717], [9.432, 3.357, 8.562], [4.865, 12.4, 4.083], [7.769, 0.421, 8.588], [9.884, 8.501, 1.355], [10.908, 5.36, 8.509], [10.371, 7.355, 13.735]], "Sb": [[13.363, 2.6, 4.476], [14.486, 9.2, 7.172], [9.492, 3.994, 11.672], [6.588, 13.109, 10.188], [8.643, 2.055, 4.848], [3.679, 3.152, 0.394], [5.089, 2.323, 9.179], [4.181, 6.098, 9.2], [2.285, 9.509, 10.33], [13.76, 13.45, 6.487], [2.214, 0.28, 2.393], [14.492, 12.333, 11.291], [6.196, 5.951, 12.897], [9.786, 7.094, 4.901], [8.027, 2.127, 0.91], [13.392, 4.669, 7.595], [13.294, 7.998, 2.02], [3.01, 8.077, 0.578], [8.805, 10.947, 7.697], [10.97, 9.726, 4.326], [12.602, 1.87, 10.298], [0.25, 1.523, 13.616]], "Te": [[11.935, 10.664, 6.824], [10.961, 1.724, 7.071], [8.665, 8.551, 10.557], [6.735, 8.712, 13.387], [9.326, 11.304, 10.769], [14.337, 3.134, 1.841], [6.932, 14.43, 6.132], [3.611, 7.028, 11.786], [8.924, 11.593, 4.837], [12.303, 14.499, 4.218], [2.427, 11.533, 12.379], [4.02, 14.305, 9.507], [7.186, 8.408, 4.831], [6.937, 3.555, 3.05], [10.997, 3.951, 3.59], [2.658, 4.787, 6.331], [2.779, 0.222, 14.068], [11.801, 2.413, 12.947], [5.695, 2.459, 12.078], [1.638, 4.072, 13.247], [5.909, 11.277, 7.915], [1.136, 6.451, 1.895], [0.901, 1.167, 7.193], [4.451, 2.435, 5.96], [7.497, 5.616, 10.117], [1.038, 12.054, 4.76], [2.671, 3.701, 9.643], [10.822, 2.058, 1.532], [4.802, 5.874, 1.069], [1.224, 11.487, 8.554], [8.937, 5.206, 14.246], [13.312, 6.51, 5.502], [5.138, 9.386, 9.949], [13.219, 9.197, 11.563], [14.441, 10.072, 0.503], [0.69, 0.705, 10.824], [11.191, 13.915, 10.387], [7.82, 4.093, 6.611], [7.894, 0.807, 11.928], [13.0, 13.407, 13.645]]}}, "structure_relaxed_by_dft": {"cubic_cell_side_angstrom": 14.609, "positions_angstrom": {"As": [[10.565, 10.543, 0.017], [12.544, 6.366, 0.087], [5.179, 11.686, 0.589], [2.345, 2.874, 2.786], [8.392, 11.697, 14.239], [9.945, 14.003, 7.845], [2.786, 0.673, 5.384], [7.976, 14.357, 2.117], [10.59, 7.756, 7.388], [8.354, 8.427, 8.165], [10.992, 12.033, 1.927], [5.494, 6.808, 5.934], [3.944, 8.661, 6.428], [4.809, 0.09, 3.045], [5.795, 14.104, 0.872], [2.582, 8.234, 4.342], [14.235, 6.973, 12.992], [4.246, 9.167, 2.76], [3.797, 6.071, 4.185], [3.483, 11.472, 2.389], [9.69, 13.679, 0.466], [13.465, 12.368, 1.57], [0.127, 6.199, 9.548], [7.25, 11.024, 1.776], [7.347, 8.582, 1.3], [11.277, 5.995, 11.027], [13.564, 5.117, 11.438], [13.163, 8.056, 9.302], [3.232, 12.89, 6.005], [2.404, 7.155, 7.64], [9.482, 3.484, 8.624], [4.896, 12.477, 4.133], [7.851, 0.467, 8.762], [9.868, 8.599, 1.374], [10.987, 5.471, 8.618], [10.439, 7.416, 13.901]], "Sb": [[13.29, 2.629, 4.568], [14.511, 9.29, 7.289], [9.616, 3.986, 11.758], [6.706, 13.213, 10.422], [8.841, 2.335, 4.82], [3.736, 3.095, 0.429], [5.179, 2.344, 9.578], [4.3, 6.016, 9.183], [2.384, 9.576, 10.444], [13.789, 13.495, 6.407], [2.211, 0.24, 2.346], [14.578, 12.43, 11.497], [6.264, 6.081, 12.87], [9.776, 7.125, 4.938], [7.953, 2.181, 0.955], [13.425, 4.683, 7.694], [13.41, 8.012, 2.045], [2.977, 8.142, 0.603], [8.744, 11.114, 7.721], [11.025, 9.79, 4.326], [12.75, 1.828, 10.097], [0.261, 1.518, 13.65]], "Te": [[12.082, 10.753, 6.844], [11.007, 1.804, 7.109], [9.194, 8.721, 10.638], [6.711, 8.855, 13.389], [9.551, 11.498, 10.909], [14.458, 3.067, 1.964], [6.785, 0.12, 6.337], [3.67, 7.044, 11.734], [8.91, 11.582, 4.86], [12.252, 14.574, 4.196], [2.506, 11.566, 12.472], [4.083, 14.439, 10.024], [7.205, 8.451, 4.81], [6.935, 3.681, 3.094], [10.969, 4.02, 3.396], [2.438, 4.915, 6.097], [2.856, 0.24, 14.136], [11.838, 2.186, 12.742], [5.902, 2.695, 12.411], [1.706, 4.032, 13.38], [5.894, 11.438, 7.979], [1.167, 6.452, 1.957], [0.799, 1.298, 6.945], [4.79, 2.171, 6.32], [7.778, 5.831, 10.186], [1.04, 12.182, 4.706], [2.717, 3.692, 9.606], [10.79, 2.027, 1.426], [4.793, 5.917, 0.906], [1.164, 11.526, 8.618], [8.991, 5.218, 14.28], [13.214, 6.303, 5.439], [5.237, 9.422, 9.916], [13.444, 9.191, 11.68], [14.474, 10.09, 0.497], [0.684, 0.652, 10.871], [11.482, 13.763, 10.014], [7.927, 4.269, 6.646], [7.857, 0.717, 12.252], [13.053, 13.458, 13.836]]}}, "run_times": ["melt and quench on a learned NEP in LAMMPS, and an anneal on PET-MAD-S 1.6, 6 runs (98 to 102 atoms): 681 to 878 s each on 4 vCPUs (AMD EPYC, Intel Xeon).", "r²SCAN+rVV10 relaxation in VASP, 6 runs (98 to 102 atoms): 730 to 2,977 s each on 16 vCPUs (AMD EPYC, Intel Xeon).", "r²SCAN response to a field in VASP (98 atoms): 2,263 s on 16 vCPUs (Intel Xeon).", "r²SCAN+rVV10 elastic constants in VASP, 6 runs (98 to 102 atoms): 974 to 1,740 s each on 16 vCPUs (AMD EPYC, Intel Xeon).", "HSE06 levels in VASP, 4 runs (98 to 102 atoms): 134 to 435 s each on 16 vCPUs (AMD EPYC, Intel Xeon).", "r²SCAN optical spectrum in VASP, 4 runs (98 to 102 atoms): 407 to 727 s each on 16 vCPUs (AMD EPYC, Intel Xeon).", "r²SCAN response to a field in VASP, with no result, 3 runs: 140 to 8,031 s each on 16 vCPUs (AMD EPYC, Intel Xeon)."]}